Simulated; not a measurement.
{"formula": "Ag2BeSiS4", "space_group": "I-4", "property": "point defect", "of": {"defect": "Si on S's site"}, "method": {"name": "r²SCAN supercell at one k-point, searched from several starting structures in PBEsol, corrected for its size, and set against HSE06's band edges", "program": "VASP 6.6.1, with our DFT code for the band edges and the permittivity, and pydefect 0.10.1 for the correction", "known_error": "This sort of defect wasn't checked systematically, but donors' levels deeper than 0.1 eV were 0.4 eV from measured ones on average, and anion vacancies' 0.6 eV; formation energies were 0.5 eV off for Schottky and Frenkel pairs, nearly all in halides, and a like calculation of neutral oxygen vacancies was 0.8 eV off."}, "notes": ["Charges from +4 to −2 were calculated, in a supercell of 48 atoms whose images lie 10.1 Å apart. There, at one mean-value k-point, away from Γ, VASP relaxed 26 defect structures with PBEsol, and then, with r²SCAN, the best at each charge that the defect held. A relaxation stops, often at its first step in the second functional, once it is predicted to gain under 4 meV more in the first or 8 meV in the second, and that gain is counted. One that runs out of steps may have up to 50 meV left. The size correction (after Kumagai and Oba) uses a static permittivity of 8.1 to 8.6 by axis.", "The remaining notes are on the crystal's structure and ground state.", "r²SCAN puts Cu's and Ag's filled d levels too high, so such a compound's gap is typically 0.6 to 1.1 eV too narrow, and can close."], "structure": {"cell": {"a": 5.63, "c": 9.646}, "sites": [["Ag", "2a", 0, 0, 0], ["Ag", "2c", 0, 0.5, 0.25], ["Be", "2b", 0, 0, 0.5], ["Si", "2d", 0, 0.5, 0.75], ["S", "8g", 0.1858, 0.25, 0.6232]], "relaxed_in": "r²SCAN", "starting_structure": "a calculated one from the Alexandria database"}, "values": {"host_band_gap_eV": 3.38, "stable_charges": [4, 1, 0, -1, -2], "further_charges_may_be_stable": true, "transition_levels": [{"charges": "+4/+1", "above_valence_band_eV": 0.1, "below_conduction_band_eV": 3.28}, {"charges": "+1/0", "above_valence_band_eV": 0.93, "below_conduction_band_eV": 2.45}, {"charges": "0/-1", "above_valence_band_eV": 1.79, "below_conduction_band_eV": 1.59}, {"charges": "-1/-2", "above_valence_band_eV": 2.97, "below_conduction_band_eV": 0.41}], "formation_energy_with_fermi_level_at_valence_band_top_eV": {"+4": 2.99, "+3": 3.12, "+2": 3.24, "+1": 3.3, "0": 4.23, "-1": 6.02, "-2": 8.99}, "formation_energy_with_fermi_level_in_mid_gap_eV": 4.23, "growth_for_these_energies": {"favours_the_defect": "most", "chemical_potentials_from_elements_at_0_K_eV": {"Si": -1.13, "S": -0.57}, "in_equilibrium_with": ["elemental Ag", "solid BeS from the Materials Project", "solid SiS₂ from the Materials Project"]}, "opposite_growth": {"chemical_potentials_from_elements_at_0_K_eV": {"Si": -2.33, "S": 0.0}, "in_equilibrium_with": ["elemental S", "solid BeS from the Materials Project", "solid Ag₁₀Si₃S₁₁ from the Materials Project"], "adds_to_formation_energy_eV": 1.77}, "unpaired_electrons": {"+4": 0, "+1": 1, "0": null, "-1": 1, "-2": 0}, "capture_of_a_carrier": {"charge_before": -1, "captures": "hole", "zero_phonon_line_eV": 1.79, "relaxation_energy_eV": 0.21, "mean_phonon_energy_meV": 47, "huang_rhys_factor": 4.5, "classical_barrier_to_nonradiative_capture_eV": 2.92, "emission_peak_if_radiative_eV": 1.58, "emission_width_at_300_K_eV": 0.28}}, "ground_state": {"method": "r²SCAN", "program": "our DFT code", "energy_above_hull_meV_per_atom": 0, "magnetic_order": "none"}, "notes_on_the_results": {"notes": ["Aligned by the mean electrostatic potential, HSE06's valence-band top lies 0.54 eV below r²SCAN's, and its conduction-band bottom 0.16 eV above r²SCAN's, whose gap is 2.68 eV with the supercell's settings. Unless it is said below, a deep level stays put while those edges move, so its depth changes by that edge's shift.", "The level (+4/+1) takes more than one electron at once, but there the charge +3 lies 0.02 eV higher and +2 lies 0.04 eV higher, so near that a negative U isn't shown.", "At a charge of −2, it has 1 Be at 2.14 Å, 1 Si at 2.20 Å and 2 Ag at 2.39 Å, where S had 1 Be at 2.12 Å, 1 Si at 2.14 Å and 2 Ag at 2.56 Å. At a charge of −1, with one unpaired electron and 67% of the atoms' spin on one Si and two Ag, it has 1 Be at 2.16 Å, 1 Si at 2.25 Å and 2 Ag at 2.41 Å, where S had 1 Be at 2.12 Å, 1 Si at 2.14 Å and 2 Ag at 2.56 Å. At a charge of 0, it has 1 Be at 2.19 Å, 1 Si at 2.29 Å and 2 Ag at 2.40 Å, where S had 1 Be at 2.12 Å, 1 Si at 2.14 Å and 2 Ag at 2.56 Å. At a charge of +1, with one unpaired electron and 45% of the atoms' spin on one Si and one Ag, it has 1 Be at 2.30 Å, 1 Si at 2.33 Å and 2 Ag at 2.47 Å, where S had 1 Be at 2.12 Å, 1 Si at 2.14 Å and 2 Ag at 2.56 Å. At a charge of +4, it has 2 S at 2.26 Å and 2 Ag at 2.43 to 2.47 Å, where S had 1 Be at 2.12 Å, 1 Si at 2.14 Å and 2 Ag at 2.56 Å (of which 1 Be is now 3.15 Å away and 1 Si is now 4.55 Å away), and lies 1.8 Å off the site, and one Be atom has moved 0.8 Å away from the defect's site.", "At a charge of +2 it or the atoms near it can rearrange, but the best such structure that was found misses being stable by 0.04 eV where it comes nearest: it has 1 S at 2.34 Å, 2 Ag at 2.39 to 2.50 Å and 1 Si at 2.50 Å, where S had 1 Be at 2.12 Å, 1 Si at 2.14 Å and 2 Ag at 2.56 Å (of which 1 Be is now 3.10 Å away), and lies 0.7 Å off the site, and one S atom has moved 1.0 Å towards the defect's site.", "At a charge of −1 the defect can capture a hole from the valence-band top, which frees 1.79 eV. The atoms then move, by 2.1 amu^½ Å in mass-weighted distance, and give 0.21 eV to phonons, so the emission peaks at 1.58 eV. Of that relaxation, 0.10 eV is the correction for the cell's size, mostly for the ions' polarisation beyond it. The motion and its forces are only those within the cell. By the forces that set off that motion, the phonons' mean energy is 47 meV, and so the Huang–Rhys factor is 4.5. That makes the band 0.23 eV wide at half its height in the cold, and 0.28 eV at 300 K. The two states' parabolas cross 2.9 eV up, which is the classical barrier to capture without light. Any error in HSE06's gap passes into these energies. Stiff modes rule the phonons' mean energy, so the Huang–Rhys factor is a lower bound. In our tests in GaN, this method's emission peaks were 0.15 to 0.9 eV too low.", "The spin isn't settled, since with two unpaired electrons the charge of 0 lies only about 0.07 eV higher than with none. That near the valence-band top, and at so high a charge, (+4/+1) may not lie in the gap at all, given the error of the correction for the cell's size.", "The size correction reaches 3.0 eV, so the energy at a charge of +4 and +3 is less sure. The level (+4/+1) lies inside r²SCAN's own valence band, and would leave the gap if it moved with that edge to HSE06's. No charge more positive than +4 was calculated, though it may reach one, so a level may be missing, and the formation energy too high. Each charge's spin was chosen at a k-point that splits degenerate levels, and in PBEsol unless another came close there, so a higher one may be the true one. Only the nearest neighbours are listed, so longer bonds may be left out. HSE06 often makes so wide a gap too narrow, by a few tenths of an eV or, in the widest, by over 2 eV, so levels may lie further from one edge or both than is given, and one just inside the true gap may be missed. The edges' error also passes into the formation energies of charged states, and of those with a shallow or localised carrier."]}, "run_times": {"this_property": ["Our DFT code, r²SCAN single point (8 atoms, 4×4×4 k-mesh): 11 s on 4 vCPUs (AMD EPYC 7R43).", "Our DFT code, HSE06 single point with band energies (8 atoms, 4×4×4 k-mesh, bands at 1 k-point): 13 s on 16 vCPUs (AMD EPYC).", "Our DFT code, r²SCAN single point with band energies (8 atoms, 5×5×5 k-mesh, bands at 4 k-points): 7 s on 4 vCPUs (Intel Xeon 6975P-C).", "Our DFT code, r²SCAN DFPT Γ-point phonons, permittivity and Born charges with their ground state (8 atoms, 5×5×5 k-mesh, further k-points of its own for the field's response): 87 s on 4 vCPUs (Intel Xeon Platinum 8488C).", "pydefect, finite-size charge corrections, 35 runs: 1 to 4 s each on 4 vCPUs, summing to 76 s.", "Its runs, timed or not, include those on the perfect crystal, and any on an element, but not those behind its hull of competing phases."]}}